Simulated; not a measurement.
{"formula": "SrPdIn2", "space_group": "Cmcm", "property": "surface energy and work function", "of": {"face": "(0 0 1)", "terminations": ["SrPd, with In at 1.55 Å beneath it as cut", "In, with In at 0.87 Å beneath it as cut"]}, "method": {"name": "r²SCAN on a slab", "program": "dft", "known_error": "In our r²SCAN tests, work functions were 0.2 eV too low on average and up to 0.7 (37 faces of 16 crystals), and five elements' mean surface energies within 21% of measurement; compounds' are untested."}, "notes": ["The surface stress is rough: in our test on one face of a metal, it went from 0.8 to 1.9 N/m with the mesh and the thickness.", "The cut breaks 20.1 Sr–In (3.47 to 3.61 Å), 12.0 Pd–In (2.79 to 2.84 Å) and 4.0 In–In (3.10 Å) bonds per nm², for the two new faces together.", "The slab's two sides differ, so its energy and stress are their means, and any pair of numbers is in the order of the terminations.", "The slab is bare and stoichiometric. A learned potential (PET-OMat) chose its cut and starting positions, from which r²SCAN relaxed it, with its middle held. A reconstruction may have been missed, and no other thickness was tried."], "structure": {"cell": {"a": 4.53, "b": 11.004, "c": 7.934}, "sites": [["Sr", "4c", 0, 0.0592, 0.25], ["Pd", "4c", 0, 0.78, 0.25], ["In", "8f", 0, 0.3461, 0.0548]], "relaxed_in": "r²SCAN", "starting_structure": "a calculated one from the Materials Project", "slab": {"atoms": 16, "thickness_A": 15.9, "surface_cell": {"a": 4.53, "b": 5.95, "gamma": 67.6}}}, "values": {"mean_surface_energy_J_per_m2": 1.0, "work_function_eV": [2.72, 4.1], "mean_tensile_surface_stress_averaged_over_directions_N_per_m": 0.5, "outer_atoms_move_out_from_slab_middle_A": [{"Sr": 0.06, "Pd": -0.28}, {"In": -0.07}]}, "ground_state": {"method": "r²SCAN", "program": "dft", "energy_above_hull_meV_per_atom": 0, "magnetic_order": "none"}, "notes_on_the_results": {"notes": ["Another cut of this face gives 0.98 J/m², as the mean of its two sides.", "Another cut of this face gives 1.0 J/m²."]}, "run_times": {"this_property": ["The learned potential PET-OMat, first guess at the structure, which DFT may not use (8 atoms): 8 s on 4 vCPUs (AMD EPYC).", "The learned potential PET-OMat, screening and relaxations of candidate slabs, 3 runs (at most 112 atoms): from 22 s (1 face) to 2.2 min (14 faces) on 16 vCPUs, summing to 3.0 min.", "r²SCAN relaxation in a fixed cell, 5 runs (cell with vacuum): from 19 s (16 atoms, 64 k-points, 4 steps) to 86 s (32 atoms, 32 k-points, 4 steps) on 16 vCPUs (AMD EPYC), summing to 4.2 min.", "r²SCAN single point, 9 runs: from 12 s (8 atoms, 1,008 k-points) to 89 s (32 atoms, 60 k-points, cell with vacuum) on 16 vCPUs (AMD EPYC), summing to 5.9 min.", "Together these used 3.5 vCPU-hours.", "These runs were for 5 cuts of its faces together."]}}